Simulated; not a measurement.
{"formula": "Na2ZnV2O7", "space_group": "P-42_1m", "property": "lattice thermal conductivity", "of": {"temperature_K": 300}, "method": {"name": "harmonic phonons by finite displacements in r²SCAN", "program": "Our DFT code for the forces and phonopy 4.13 for the interpolation, with our own scripts for the force constants and sums", "known_error": "In our tests of r²SCAN, 11 of 136 crystals with a measured structure had an imaginary mode, and in 7 crystals whose lowest mode was at 20i to 73i cm⁻¹, VASP's lay within 9 cm⁻¹ of it."}, "notes": ["The remaining notes are on the crystal's structure and ground state.", "In a chromate or an alkali metal's vanadate, the gap in r²SCAN can be too wide, as four were by 15 to 23% in our tests."], "caution": "Some of these results are doubtful; see the notes after them.", "values": {"conductivity_W_per_m_K": null}, "structure": {"cell": {"a": 8.248, "c": 5.062}, "sites": [["Na", "4e", 0.1639, 0.6639, 0.4915], ["Zn", "2a", 0, 0, 0], ["V", "4e", 0.3548, 0.8548, 0.0776], ["O", "2c", 0, 0.5, 0.7975], ["O", "4e", 0.3526, 0.8526, 0.7527], ["O", "8f", 0.0954, 0.171, 0.7924]], "relaxed_in": "r²SCAN", "starting_structure": "a calculated one from the Materials Project"}, "ground_state": {"method": "r²SCAN", "program": "our DFT code", "energy_above_hull_meV_per_atom": 12, "magnetic_order": "none"}, "notes_on_the_results": {"notes": ["No conductivity was calculated, since the Boltzmann equation needs every phonon to be real.", "There are imaginary modes at 6 of the 6 wavevectors that were calculated. The lowest calculated mode is 54i cm⁻¹ at X. It has 47% of its kinetic energy on O and 41% on Na, and moves the atoms mostly perpendicular to c. Na moves furthest. So the crystal would distort at 0 K, unless zero-point motion prevents it. Heat can make such a structure stable, which harmonic phonons can't show."]}, "run_times": {"this_property": ["Our DFT code, r²SCAN single point, 23 runs (24 atoms, 32 k-points): 19 to 26 s each on 4 vCPUs (AMD EPYC), summing to 9.4 min.", "Our DFT code, r²SCAN single point, 70 runs (48 atoms, 16 k-points): 11 to 20 s each on 16 vCPUs (AMD EPYC), summing to 18 min.", "Our DFT code, r²SCAN DFPT permittivity and Born charges with their ground state (24 atoms, 24 k-points, further k-points of its own for the field's response): 14 s on 16 vCPUs (AMD EPYC).", "phonopy, phonon spectrum and thermal properties from given force constants (24 atoms): 4 s on 4 vCPUs (AMD EPYC).", "phonopy, phonon density of states from given force constants (24 atoms): 2 s on 4 vCPUs (AMD EPYC).", "Together these used 5.5 vCPU-hours."]}}